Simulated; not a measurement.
{"formula": "MoCrMn", "space_group": "Imma", "property": "magnetic ground state among collinear orders", "method": {"name": "r²SCAN", "program": "dft", "known_error": "On metals of V to Ni other than oxides and halides in our tests, it told rightly whether a magnet has a net moment or is an antiferromagnet in 82 of 96, made strong magnets' net moments 14% too large on average, and gave moments to 13 of 22 that have no magnetic order. Its competing phases and elements may have used any of our builds. Put on one zero, their energies agreed within 0.13 meV per atom in nine of ten, but about one magnetic run in fifty ended in another state."}, "notes": ["The moments are spins alone, and a site's is that within a sphere whose radius is about 0.4 of its atom's shortest bond.", "Moments that are too large can reverse the polarisation's sign, as they do in iron.", "r²SCAN puts the magnetic metals Cr, Fe and Co too low in energy beside many of their compounds, so one that has been made can seem unstable, most of all where that element is among its competing phases.", "In our tests r²SCAN made most magnetic metals' net moments too large, a few by over half. A weak moment can be several times too large, and even a large one may not be real."], "caution": "Some of these results are doubtful; see the notes after them.", "structure": {"cell": {"a": 4.721, "b": 4.929, "c": 6.713}, "sites": [["Mo", "4e", 0, 0.25, 0.626], ["Cr", "4c", 0.25, 0.25, 0.25], ["Mn", "4a", 0, 0, 0]], "relaxed_in": "r²SCAN", "starting_structure": "a calculated one from the Alexandria database"}, "values": {"magnetic_order": "ferrimagnetic", "kind_of_order_is_decided_in_this_method": false, "net_moment_μB_per_formula_unit": 1.58, "magnetisation_T": 0.47, "site_moments_μB": {"Mo": 0.12, "Cr": -0.78, "Mn": 2.25}, "spin_polarisation_at_fermi_level_percent": -9, "list_of_orders": [{"order": "parallel spins on Mn with Cr opposed", "energy_meV_per_magnetic_atom": 0}, {"order": "spins opposed in all of the Cr–Mn pairs at 2.39 Å, none of the Mn–Mn pairs at 2.46 Å and half at 4.10 Å (0.9 μB on only half of the Cr)", "energy_meV_per_magnetic_atom": 5.7}, {"order": "spins opposed in half of the Cr–Cr pairs at 2.36 Å, 3/4 of the Cr–Mn pairs at 2.39 Å, half of the Mn–Mn pairs at 2.46 Å and half at 4.10 Å", "energy_meV_per_magnetic_atom": 28}, {"order": "spins opposed in all of the Cr–Cr pairs at 2.36 Å, half of the Cr–Mn pairs at 2.39 Å, all of the Mn–Mn pairs at 2.46 Å and none at 4.10 Å (0.9 μB on Cr)", "energy_meV_per_magnetic_atom": 42}]}, "ground_state": {"method": "r²SCAN", "program": "dft", "energy_above_hull_meV_per_atom": 226}, "notes_on_the_results": {"notes": ["By their coarse meshes of k-points, the list's energies can be several meV off.", "The polarisation is averaged over about 0.1 eV, and is negative since it favours the minority spin.", "The magnetic order is undecided, since the lowest states are too close to rank with confidence. One of them has opposed spins and no net moment, and the values are for another. Spins are parallel out to 2.36 Å, and opposed in all of the Cr–Mn pairs at 2.39 Å and in none of the Mn–Mn pairs at 2.46 Å.", "This is the lowest state found from 17 collinear starts. The list's distances and energies, per Cr or Mn atom, are from rougher runs with fewer k-points, on the structure relaxed from parallel spins. With the two compared states relaxed and with the full k-points, the best other state whose large spins aren't parallel lies 1.9 meV per Cr or Mn atom higher. The list leaves out further states, from +38 up."]}}